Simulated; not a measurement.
{"formula": "Y2AuSn", "space_group": "Amm2", "property": "core-level shift in X-ray photoemission", "of": {"line": "Au 4f", "reference": "gold, in space group 225"}, "method": {"name": "r²SCAN without spin–orbit coupling, with a core electron lifted to the Fermi level on one atom in a supercell of 48 atoms, and the valence electrons relaxed (ΔSCF). Our own script subtracts the reference crystal's result", "program": "VASP 6.6.1", "known_error": "In our tests on 43 lines of metals it missed the measured shifts by 0.3 eV on average, and Pd's and Pt's in intermetallics were about 0.6 too high."}, "notes": ["A positive shift is a higher binding energy than the reference's. The initial-state part is from the level's depth in the ground state, and the screening part is positive where the hole is screened less well than in the reference. Satellites, vibrations and surfaces are left out.", "The level's depth is from the crystal's own cell, and the screening part from two runs of the supercell with the same settings, with the hole and without. There the hole's atom is a species of its own, and the others may have softer PAW files.", "The reference was calculated at its measured structure."], "values": {"binding_energy_from_the_fermi_level_eV": 84.77, "binding_energy_shift_eV": 0.77, "initial_state_part_eV": 0.82, "screening_part_eV": -0.05, "counted_from": "the Fermi level", "reference_counted_from": "the Fermi level"}, "structure": {"cell": {"a": 4.394, "b": 4.221, "c": 11.234}, "sites": [["Y", "2a", 0, 0, 0], ["Y", "2b", 0.5, 0, 0.2804], ["Au", "2a", 0, 0, 0.7341], ["Sn", "2b", 0.5, 0, 0.562]], "relaxed_in": "r²SCAN", "starting_structure": "a calculated one from the Open Quantum Materials Database"}, "ground_state": {"method": "r²SCAN", "program": "our DFT code", "energy_above_hull_meV_per_atom": 17, "magnetic_order": "none"}, "run_times": {"this_property": ["VASP, r²SCAN ground state with its core levels, 2 runs: 14 s (1 atom, 23×23×23 k-mesh) and 2.6 min (4 atoms, 2,112 k-points) on 16 vCPUs (AMD EPYC).", "VASP, r²SCAN ΔSCF core-level binding energy from a ground state and a core-hole run, 2 runs: 2.1 min (27 atoms, 4×4×4 k-mesh) and 14 min (48 atoms, 3×3×3 k-mesh) on 16 vCPUs (AMD EPYC).", "Together these used 5.1 vCPU-hours.", "Its runs, timed or not, include those on its reference."]}}